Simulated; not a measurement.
{"formula": "ScPdPtGa", "space_group": "F-43m", "property": "surface energy and work function", "of": {"face": "(1 1 1)", "terminations": ["Sc, with Pt at 0.92 Å beneath it as cut", "Pd, with Ga at 0.92 Å beneath it as cut"]}, "method": {"name": "r²SCAN on a slab", "program": "dft", "known_error": "In our r²SCAN tests, work functions were 0.2 eV too low on average and up to 0.7 (37 faces of 16 crystals), and five elements' mean surface energies within 21% of measurement; compounds' are untested."}, "notes": ["The surface stress is rough: in our test on one face of a metal, it went from 0.8 to 1.9 N/m with the mesh and the thickness.", "The cut breaks 17.2 Pd–Pt (3.17 Å), 17.2 Sc–Ga (3.17 Å), 17.2 Sc–Pd (2.75 Å), 5.7 Pd–Ga (2.75 Å), 5.7 Pt–Ga (2.75 Å) and 5.7 Sc–Pt (2.75 Å) bonds per nm², for the two new faces together.", "The slab's two sides differ, so its energy and stress are their means, and any pair of numbers is in the order of the terminations.", "The slab is bare and stoichiometric. A learned potential (PET-OMat) chose its cut and starting positions, from which r²SCAN relaxed it, with its middle held. A reconstruction may have been missed, and no other thickness was tried.", "The values leave out spin–orbit coupling."], "structure": {"cell": {"a": 6.345}, "sites": [["Sc", "4a", 0, 0, 0], ["Pd", "4c", 0.25, 0.25, 0.25], ["Pt", "4d", 0.75, 0.75, 0.75], ["Ga", "4b", 0.5, 0.5, 0.5]], "relaxed_in": "r²SCAN", "starting_structure": "a calculated one from the Alexandria database", "slab": {"atoms": 16, "thickness_A": 14.7, "surface_cell": {"a": 4.49, "b": 4.49, "gamma": 120.0}}}, "values": {"mean_surface_energy_J_per_m2": 1.39, "work_function_eV": [2.66, 4.3], "mean_tensile_surface_stress_averaged_over_directions_N_per_m": 3.0, "outer_atoms_move_out_from_slab_middle_A": [{"Sc": -0.08}, {"Pd": -0.32}]}, "ground_state": {"method": "r²SCAN", "program": "dft", "energy_above_hull_meV_per_atom": 36, "magnetic_order": "none"}, "notes_on_the_results": {"notes": ["Another cut of this face gives 1.4 J/m², as the mean of its two sides."]}, "run_times": {"this_property": ["The learned potential PET-OMat, first guess at the structure, which DFT may not use (4 atoms): 13 s on 4 vCPUs (AMD EPYC).", "The learned potential PET-OMat, screening and relaxations of candidate slabs, 3 runs (at most 112 atoms): from 31 s (1 face) to 3.4 min (8 faces) on 16 vCPUs (AMD EPYC), summing to 4.5 min.", "r²SCAN relaxation in a fixed cell, 6 runs (cell with vacuum): from 22 s (16 atoms, 81 k-points, 4 steps) to 2.6 min (40 atoms, 45 k-points, 5 steps) on 16 vCPUs (Intel Xeon), summing to 9.7 min.", "r²SCAN single point, 8 runs: from 17 s (16 atoms, 169 k-points, cell with vacuum) to 2.9 min (32 atoms, 91 k-points, cell with vacuum) on 16 vCPUs (Intel Xeon), summing to 13 min.", "r²SCAN single point, 4 runs: from 2.0 min (4 atoms, 3,042 k-points) to 2.9 min (4 atoms, 3,393 k-points) on 4 vCPUs (Intel Xeon), summing to 9.5 min.", "Together these used 8.0 vCPU-hours.", "These runs were for 6 cuts of its faces together."]}}